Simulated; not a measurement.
{"material": "amorphous SiO₂/largely crystalline HfO₂ with an oxide layer of 75% Pm and 25% Eu", "family": "dipole layers between amorphous silica and largely crystalline hafnia", "design": {"dopant": "Eu", "codopant": "Pm", "share": 75}, "added_cations_1e14_per_cm2": {"Eu": 1.81, "Pm": 5.44}, "method": "Learned potentials made this structure. NEP89 quenched the two films, and PET-MAD relaxed them, and then, with every mass set to 25 u, melted the middle of the stack at 5000 K, held it at 3200 K for 4.5 ps, cooled it to 1400 K in 9 ps and then to 100 K, and relaxed it. r²SCAN in VASP at 420 eV (PAW, Γ point, dipole correction) then relaxed it for up to 12 steps, towards 0.12 eV/Å. Atoms tagged 0 stayed where the potentials put them, and those tagged 2 moved as one body. A threshold shift is the vacuum step of a blank, which is the same stack with a layer of HfO₂, less this stack's. The learned potential is poor for open 4f shells, so it melted Y in place of Eu, and only the DFT relaxation tells the two apart. There Eu is trivalent, with its 4f electrons held in the core, so their levels are left out of the gap. The learned potential is poor for open 4f shells, so it melted La in place of Pm, and only the DFT relaxation tells the two apart. There Pm is trivalent, with its 4f electrons held in the core, so their levels are left out of the gap. Our DFT code has no PAW file of Eu, Gd or Yb with 4f in the core, so VASP calculated these cells. The undoped ones are our DFT code's.", "check_against_measurements": "This method missed its check: for six elements, differences between mean shifts were 0.32 V off, where 0.25 was allowed and predicting no change gives 0.44. That supports a large change's direction, and not its size. The other quantities are unchecked. No measured shift was compared for Eu. No measured shift was compared for Pm.", "limits": "There is no silicon channel, gate metal or fixed charge, and the layer was put at the interface by hand. The potentials have no explicit long-range electrostatics. PET-MAD's energies favour large dipoles more than r²SCAN's do, so it probably exaggerates differences between layers. The slab's free faces can set its gap. The melt's height is fixed by an assumed volume for each oxide, which the added thickness mostly repeats.", "note": "This is one small glass. Its step scatters from glass to glass by 0.6 to 1.2 V, depending on the layer, so only the mean of many is a prediction. A state's shares are of its weight inside VASP's PAW spheres, and another division would give other shares.", "caution": "Some of these results are doubtful; see the notes after them.", "zero_of_the_shifts": "The blank only adds HfO₂ to HfO₂, which should shift nothing, yet its vacuum step lies 0.26 ± 0.05 V from that of the stack with no layer, for an unknown cause. So the zero of these shifts is unsure by about that much, and those from the blank were mostly more negative than the measured ones.", "threshold_shift_of_all_cells_V": {"mean": -0.5, "standard_error": 0.063, "cells": 128, "mean_from_the_stack_with_no_layer": -0.236}, "r2SCAN": {"vacuum_step_hafnia_less_silica_eV": -0.686, "slab_gap_eV": 4.482, "highest_filled_state_shares": {"O": 0.92, "Si": 0.01, "Hf": 0.03, "Pm": 0.02, "Eu": 0.02}, "lowest_empty_state_shares": {"O": 0.19, "Si": 0.0, "Hf": 0.67, "Pm": 0.12, "Eu": 0.01}, "threshold_shift_V": -1.091, "largest_force_left_eV_per_angstrom": 0.067, "dopants": {"Eu": {"effective_coordination_number": 6.6, "oxygen_bond_angstrom": 2.363, "share_of_its_oxygens_on_Si": 0.64, "share_of_its_oxygens_on_Hf": 0.45}, "Pm": {"effective_coordination_number": 5.02, "oxygen_bond_angstrom": 2.353, "share_of_its_oxygens_on_Si": 0.61, "share_of_its_oxygens_on_Hf": 0.5}}, "Si_O_Si_bridges": 39, "oxygens_on_one_Si": 18, "O_O_bonds": 0}, "structure_from_the_learned_potentials": {"cell_angstrom": [10.5, 10.5, 30.0], "elements": "O O Si O Si Si Si O O O O Si O O O O O O O Si O Si O Si O Si Si O O Si O Si O O O O O Si O O Si O Si Si O O Si O O O O Si Si O O O Si O Si O O O O O O O O Si O Si Si O O O O O Hf O O Hf Hf Hf O O Hf O O O O O Hf O O Hf Hf Hf Hf O O O O O Hf O Hf O O O Hf O O O O O O O Hf Hf Hf Hf Hf O Hf Hf O O O O O O Hf O O Hf O O O Hf O O Hf O O O O Pm O O O O Pm O O Pm O O Pm Eu Pm O Pm Eu O O", "tags": "10101110010010010110101010010010010000111011101000000100111001110110001011212111111121122221121212111121122121122222111111212111111121111221111111111111111111111111", "positions_angstrom": [[3.771, 1.416, 10.149], [4.858, 1.587, 7.791], [4.873, 6.695, 9.678], [4.294, 5.002, 6.87], [1.603, 0.341, 15.922], [7.348, 7.426, 16.438], [2.353, 8.18, 12.505], [9.667, 4.363, 6.274], [8.791, 8.791, 8.417], [0.506, 1.886, 11.38], [9.619, 6.216, 7.937], [8.195, 3.984, 6.895], [4.183, 5.495, 10.531], [8.882, 0.385, 5.323], [7.023, 5.058, 6.539], [8.417, 2.346, 10.59], [2.601, 3.229, 6.058], [3.695, 5.282, 13.143], [6.758, 4.211, 10.755], [2.325, 1.642, 6.159], [0.12, 3.989, 16.728], [7.65, 1.052, 6.169], [2.443, 2.423, 13.335], [9.894, 7.629, 8.674], [6.762, 8.666, 15.581], [5.708, 5.776, 7.126], [1.197, 8.036, 6.398], [10.267, 6.366, 12.676], [0.794, 8.129, 7.995], [0.125, 5.529, 6.844], [5.494, 7.717, 10.77], [8.999, 10.402, 8.423], [2.305, 1.253, 7.762], [4.742, 3.815, 15.322], [0.942, 1.291, 5.416], [7.701, 0.554, 7.721], [5.988, 5.991, 8.714], [3.509, 1.893, 8.669], [8.331, 4.612, 13.399], [5.459, 8.324, 13.386], [3.027, 5.385, 11.676], [0.524, 9.231, 5.545], [5.097, 8.847, 11.901], [1.395, 2.959, 12.246], [8.838, 0.891, 12.647], [8.339, 3.732, 8.492], [9.999, 7.785, 11.875], [3.242, 3.494, 8.678], [4.696, 9.592, 7.235], [5.389, 7.23, 6.465], [7.774, 2.646, 6.116], [4.857, 0.524, 6.534], [4.173, 8.086, 7.142], [9.378, 4.723, 10.892], [3.883, 7.493, 8.636], [3.593, 0.827, 5.55], [8.202, 3.896, 10.126], [3.483, 9.14, 11.843], [9.627, 4.882, 12.514], [1.544, 5.079, 7.504], [6.196, 0.616, 5.635], [2.068, 4.127, 11.33], [0.805, 8.714, 12.307], [9.963, 7.516, 10.29], [0.556, 6.672, 5.777], [2.281, 6.815, 11.624], [3.112, 0.69, 15.427], [10.387, 0.167, 5.903], [2.803, 8.039, 6.282], [2.924, 4.26, 7.273], [9.483, 1.274, 11.228], [10.269, 0.291, 7.513], [4.961, 2.82, 21.187], [8.456, 0.865, 21.798], [6.002, 4.449, 22.854], [5.079, 4.906, 18.265], [1.727, 6.195, 23.83], [4.89, 6.246, 21.408], [3.191, 4.689, 20.033], [1.405, 5.825, 20.097], [3.938, 6.567, 18.612], [4.21, 2.157, 14.349], [5.672, 2.483, 17.672], [8.426, 7.926, 21.823], [9.412, 0.946, 23.608], [5.598, 0.647, 14.686], [0.445, 1.179, 19.678], [6.0, 0.948, 22.861], [8.198, 2.696, 23.955], [3.057, 7.947, 23.792], [6.89, 6.201, 22.235], [5.117, 10.203, 17.199], [3.961, 7.198, 16.713], [1.727, 9.692, 23.834], [3.922, 7.994, 21.879], [6.89, 2.697, 22.236], [8.802, 0.823, 19.703], [8.196, 6.191, 23.951], [0.835, 6.466, 15.703], [7.511, 6.039, 20.275], [9.102, 2.486, 18.549], [7.238, 9.56, 20.273], [9.414, 4.447, 23.595], [2.58, 8.004, 14.105], [6.495, 4.274, 16.85], [3.053, 0.944, 23.781], [10.476, 2.688, 22.892], [2.531, 7.592, 20.032], [6.89, 9.698, 22.239], [8.441, 4.358, 21.858], [2.521, 9.775, 21.893], [8.196, 9.692, 23.961], [10.475, 6.194, 22.895], [10.474, 9.692, 22.903], [6.0, 7.948, 22.862], [0.687, 4.442, 24.668], [3.964, 4.476, 22.002], [3.948, 0.997, 21.954], [5.532, 10.006, 19.123], [8.531, 4.195, 19.732], [4.302, 2.976, 19.066], [8.201, 4.931, 17.838], [9.412, 7.947, 23.604], [8.41, 7.843, 19.673], [3.055, 4.448, 23.78], [10.137, 6.769, 19.195], [4.104, 0.905, 19.709], [2.633, 2.678, 22.011], [9.689, 9.452, 19.398], [6.587, 6.058, 15.865], [10.247, 5.84, 17.25], [4.956, 9.71, 21.406], [0.687, 0.947, 24.677], [6.705, 0.972, 16.498], [4.844, 8.178, 19.284], [0.734, 1.433, 16.751], [1.892, 5.884, 18.114], [1.726, 2.694, 23.828], [0.686, 7.941, 24.675], [7.346, 0.41, 18.311], [0.668, 2.719, 18.33], [2.369, 6.075, 21.971], [7.39, 2.626, 20.288], [0.114, 4.245, 19.755], [8.799, 8.432, 12.72], [9.605, 2.189, 14.984], [0.635, 0.158, 14.628], [7.265, 7.77, 18.029], [8.32, 0.348, 15.414], [8.976, 7.194, 16.228], [1.474, 9.687, 19.292], [9.378, 0.197, 9.987], [2.649, 2.8, 18.138], [6.1, 4.95, 13.098], [6.02, 10.164, 11.706], [5.334, 2.766, 12.797], [5.864, 1.818, 10.826], [7.349, 9.856, 13.627], [2.873, 5.634, 15.432], [0.213, 3.775, 13.101], [0.06, 8.449, 14.868], [4.431, 9.091, 15.44], [7.45, 2.824, 15.822], [1.634, 9.457, 16.801]]}, "structure_after_r2SCAN": {"cell_angstrom": [10.5, 10.5, 30.0], "elements": "O O Si O Si Si Si O O O O Si O O O O O O O Si O Si O Si O Si Si O O Si O Si O O O O O Si O O Si O Si Si O O Si O O O O Si Si O O O Si O Si O O O O O O O O Si O Si Si O O O O O Hf O O Hf Hf Hf O O Hf O O O O O Hf O O Hf Hf Hf Hf O O O O O Hf O Hf O O O Hf O O O O O O O Hf Hf Hf Hf Hf O Hf Hf O O O O O O Hf O O Hf O O O Hf O O Hf O O O O Pm O O O O Pm O O Pm O O Pm Eu Pm O Pm Eu O O", "tags": "10101110010010010110101010010010010000111011101000000100111001110110001011212111111121122221121212111121122121122222111111212111111121111221111111111111111111111111", "positions_angstrom": [[3.772, 1.408, 10.143], [4.858, 1.587, 7.791], [4.85, 6.654, 9.648], [4.294, 5.002, 6.87], [1.486, 0.048, 15.708], [7.346, 7.131, 16.165], [2.323, 8.076, 12.374], [9.667, 4.363, 6.274], [8.791, 8.791, 8.417], [0.505, 1.839, 11.262], [9.619, 6.216, 7.937], [8.195, 3.984, 6.895], [4.144, 5.4, 10.369], [8.882, 0.385, 5.323], [7.023, 5.058, 6.539], [8.364, 2.249, 10.53], [2.601, 3.229, 6.058], [3.801, 5.224, 12.983], [6.702, 4.074, 10.783], [2.325, 1.642, 6.159], [-0.025, 3.663, 16.497], [7.65, 1.052, 6.169], [2.407, 2.312, 13.258], [9.894, 7.629, 8.674], [6.776, 8.397, 15.361], [5.708, 5.776, 7.126], [1.197, 8.036, 6.398], [10.307, 6.25, 12.632], [0.794, 8.129, 7.995], [0.125, 5.529, 6.844], [5.456, 7.674, 10.722], [8.999, 10.402, 8.423], [2.305, 1.253, 7.762], [4.644, 3.649, 15.144], [0.942, 1.291, 5.416], [7.701, 0.554, 7.721], [5.988, 5.991, 8.714], [3.509, 1.893, 8.669], [8.309, 4.543, 13.362], [5.392, 8.34, 13.252], [3.055, 5.307, 11.552], [0.524, 9.231, 5.545], [5.034, 8.846, 11.775], [1.375, 2.881, 12.174], [8.883, 0.886, 12.633], [8.339, 3.732, 8.492], [9.996, 7.662, 11.825], [3.242, 3.494, 8.678], [4.696, 9.592, 7.235], [5.389, 7.23, 6.465], [7.774, 2.646, 6.116], [4.857, 0.524, 6.534], [4.173, 8.086, 7.142], [9.345, 4.626, 10.877], [3.883, 7.493, 8.636], [3.593, 0.827, 5.55], [8.15, 3.822, 10.124], [3.411, 9.106, 11.749], [9.608, 4.78, 12.496], [1.544, 5.079, 7.504], [6.196, 0.616, 5.635], [2.055, 4.061, 11.29], [0.784, 8.603, 12.208], [9.915, 7.412, 10.26], [0.556, 6.672, 5.777], [2.291, 6.728, 11.474], [3.002, 0.412, 15.226], [10.387, 0.167, 5.903], [2.803, 8.039, 6.282], [2.924, 4.26, 7.273], [9.481, 1.234, 11.187], [10.269, 0.291, 7.513], [4.846, 2.483, 20.92], [8.334, 0.515, 21.501], [5.881, 4.104, 22.55], [5.013, 4.617, 18.08], [1.606, 5.85, 23.527], [4.776, 5.908, 21.108], [3.08, 4.342, 19.772], [1.322, 5.509, 19.836], [3.852, 6.248, 18.368], [4.13, 1.925, 14.271], [5.608, 2.257, 17.444], [8.315, 7.577, 21.544], [9.291, 0.601, 23.305], [5.546, 0.491, 14.601], [0.395, 0.829, 19.367], [5.879, 0.603, 22.558], [8.077, 2.351, 23.652], [2.935, 7.602, 23.488], [6.769, 5.856, 21.932], [5.081, 9.994, 17.006], [3.916, 6.863, 16.473], [1.606, 9.347, 23.531], [3.809, 7.655, 21.596], [6.769, 2.352, 21.932], [8.742, 0.495, 19.444], [8.075, 5.845, 23.647], [0.82, 6.118, 15.457], [7.432, 5.704, 20.013], [9.037, 2.164, 18.316], [7.122, 9.149, 20.0], [9.293, 4.102, 23.292], [2.514, 7.778, 13.964], [6.439, 4.05, 16.68], [2.931, 0.599, 23.478], [10.354, 2.343, 22.589], [2.458, 7.272, 19.77], [6.769, 9.353, 21.935], [8.326, 4.012, 21.573], [2.396, 9.423, 21.594], [8.074, 9.347, 23.658], [10.353, 5.849, 22.591], [10.353, 9.347, 22.6], [5.878, 7.603, 22.559], [0.566, 4.096, 24.365], [3.858, 4.139, 21.725], [3.833, 0.66, 21.662], [5.434, 9.694, 18.899], [8.462, 3.861, 19.477], [4.197, 2.679, 18.816], [8.126, 4.641, 17.626], [9.291, 7.602, 23.301], [8.329, 7.496, 19.406], [2.933, 4.103, 23.477], [10.082, 6.468, 18.954], [3.996, 0.603, 19.448], [2.519, 2.337, 21.726], [9.593, 9.12, 19.163], [6.567, 5.765, 15.573], [10.246, 5.521, 16.998], [4.835, 9.374, 21.121], [0.566, 0.602, 24.374], [6.648, 0.793, 16.361], [4.756, 7.868, 18.97], [0.64, 1.208, 16.456], [1.814, 5.57, 17.861], [1.605, 2.348, 23.525], [0.565, 7.596, 24.372], [7.243, 0.136, 18.152], [0.599, 2.399, 18.083], [2.271, 5.743, 21.69], [7.282, 2.318, 20.005], [0.038, 3.944, 19.464], [8.826, 8.277, 12.718], [9.535, 1.957, 14.848], [0.518, -0.206, 14.443], [7.221, 7.41, 17.763], [8.274, 0.187, 15.349], [8.978, 6.904, 15.983], [1.325, 9.306, 19.076], [9.39, 0.129, 9.987], [2.577, 2.505, 17.849], [6.082, 4.554, 13.225], [5.976, 10.142, 11.522], [5.288, 2.5, 12.743], [5.844, 1.764, 10.764], [7.339, 9.741, 13.515], [2.877, 5.47, 15.13], [0.179, 3.643, 13.054], [0.059, 8.094, 14.694], [4.369, 8.85, 15.275], [7.369, 2.656, 15.573], [1.528, 9.21, 16.672]]}, "notes_on_the_results": {"known_limit": "Where our DFT code holds a lanthanide's 4f shell in the core, it uses pslibrary's PAW files with an added f projector. That projector was set by agreement with VASP, so a repeat in VASP isn't wholly independent. "}, "run_times": ["melt and quench of 2 cells with the learned potential PET-MAD, 64 runs (164 atoms): 1,916 to 7,999 s each on 4 vCPUs (AMD EPYC, Intel Xeon).", "r²SCAN relaxation in VASP, 128 runs (164 atoms): 861 to 7,116 s each on 16 vCPUs (AMD EPYC, Intel Xeon).", "HSE06 single point in VASP, 4 runs (164 atoms): 1,146 to 2,007 s each on 16 vCPUs (AMD EPYC)."]}